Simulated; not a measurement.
{"formula": "TlErCdCl6", "space_group": "P-31c", "property": "relaxed structure and formation energy", "method": {"name": "r²SCAN+rVV10", "program": "our DFT code"}, "notes": ["A learned potential took the relaxation's first steps, and DFT finished it. No distortion of lower symmetry was looked for, except any that an order of spins or orbitals brings, so the crystal may be unstable against one.", "The values with spin–orbit coupling rest on a further run, with no atom moved. All the others leave it out. In our tests on six compounds, our DFT code and VASP differed by 0.01 eV per atom on average in the coupling's effect on the formation energy.", "The hull is built from a list of measured and predicted phases of these elements, in the same method. Most of those were relaxed by a learned potential and then loosely by DFT, which in a few left the potential's cell as it was.", "Our list of phases has no other structure of this formula, so none was compared.", "Er is calculated as trivalent, with its 4f electrons held in the core, so their moment and levels are left out. Its PAW file is pslibrary's, regenerated with an added f projector that was set by agreement with VASP.", "Holding 4f in the core leaves false steps in formation energy from one lanthanide to the next. The energy above the hull mostly cancels these steps. A frozen 4f shell overstates the lanthanides' contraction. In our r²SCAN tests against measured cells, insulators' volumes were typically 2% too large with Pr or Nd and 1 to 2% too small with Dy to Tm, against 0.5% too large with Y, La or Lu.", "The gap in r²SCAN+rVV10 is usually too narrow, but the 4f levels that are left out, above all Pr's and Tb's, can really lie inside a wide gap, and make the real one narrower still.", "Its values with spin–orbit coupling are our DFT code's without it, plus the changes that VASP finds in r²SCAN, since our DFT code can't add it with our PAW files that hold 4f electrons in the core."], "structure": {"cell": {"a": 6.83, "c": 13.353}, "sites": [["Tl", "2b", 0, 0, 0], ["Er", "2c", "1/3", "2/3", 0.25], ["Cd", "2d", "2/3", "1/3", 0.25], ["Cl", "12i", 0.0021, 0.3775, 0.1369]], "relaxed_in": "r²SCAN+rVV10", "before_relaxation": {"source": "a calculated one from the Alexandria database", "space_group": "P-31c", "cell": {"a": 6.923, "c": 14.05}, "sites": [["Tl", "2b", 0, 0, 0], ["Er", "2c", "1/3", "2/3", 0.25], ["Cd", "2d", "2/3", "1/3", 0.25], ["Cl", "12i", 0.004, 0.3755, 0.1424]]}}, "values": {"formation_energy_eV_per_atom": -1.94, "energy_above_hull_meV_per_atom": 29, "band_gap_eV": 4.05, "gap_is_direct": true, "least_direct_gap_eV": 4.05, "density_g_per_cm3": 4.29, "volume_Å3_per_atom": 29.97, "magnetic_order_without_4f_moments": "none", "formation_energy_with_spin_orbit_eV_per_atom": -1.92, "band_gap_with_spin_orbit_eV": 4.0, "least_direct_gap_with_spin_orbit_eV": 4.0, "dimensions_of_bonding": 3, "is_polar": false, "nearest_neighbours_Å": {"Er–Cl": 2.61, "Cd–Cl": 2.63, "Tl–Cl": 3.16}, "neighbours": {"Tl": "6 Cl at 3.16 Å [TlCl₆ octahedron]", "Er": "6 Cl at 2.61 Å [ErCl₆ octahedron, angles 83 to 98°]", "Cd": "6 Cl at 2.63 Å [CdCl₆ octahedron, angles 82 to 98°]", "Cl": "1 Er at 2.61 Å, 1 Cd at 2.63 Å and 1 Tl at 3.16 Å"}, "shortest_distances_of_other_pairs_Å": {"Er–Cd": 3.94}, "lowest_mixture_of_other_formulas": [{"formula": "Tl2ErCl5", "space_group": "Pnma", "share_of_atoms": 0.444, "formation_energy_eV_per_atom": -2.009, "structure_is_from": "Alexandria"}, {"formula": "CdCl2", "space_group": "R-3m", "share_of_atoms": 0.333, "formation_energy_eV_per_atom": -1.429, "structure_is_from": "the Materials Project"}, {"formula": "ErCl3", "space_group": "Cmcm", "share_of_atoms": 0.222, "formation_energy_eV_per_atom": -2.697, "structure_is_by_analogy": true}], "energy_above_that_mixture_meV_per_atom": 29}, "notes_on_the_results": {"notes": ["Through its 6 Cl, Tl shares corners with 6 Er and 6 Cd. Through its 6 Cl, Er shares edges with 3 Cd, and corners with 6 Tl. Through its 6 Cl, Cd shares edges with 3 Er, and corners with 6 Tl.", "The formation energy is relative to hcp Tl, hcp Er (taken without spin, though weak 5d moments would lower that metal by about 20 meV per atom in r²SCAN with 4f frozen), hcp Cd and Cl₂ molecules.", "The ErCl₃ in the mixture lies 12 meV per atom below a measured form, which is in space group C2/m (COD 6000034).", "No moments survive from a start with parallel spins.", "The band gap is direct, at Γ.", "In VASP's r²SCAN, the gap with spin–orbit coupling is 4.05 eV, against 4.10 eV without it."], "on_the_method": {"known_error": "On compounds with a large volume per atom in our tests, it missed measured formation enthalpies by 0.06 eV per atom and volumes by 1.7% on average. Its competing phases and elements may have used any of our builds. Put on one zero, their energies agreed within 0.13 meV per atom in nine of ten, but about one magnetic run in fifty ended in another state."}}, "run_times": {"relaxation_and_ground_state": ["The learned potential PET-OMat, first guess at the structure, which DFT may not use (18 atoms): 9 s on 4 vCPUs (AMD EPYC).", "Our DFT code, r²SCAN+rVV10 single point (18 atoms, 32 k-points, spin-polarised): 38 s on 4 vCPUs (Intel Xeon).", "Our DFT code, r²SCAN+rVV10 relaxation, 2 runs (18 atoms): 12 s (75 k-points, 2 steps) and 22 s (32 k-points, 7 steps) on 16 vCPUs (Intel Xeon).", "Our DFT code, r²SCAN+rVV10 single point with band energies (18 atoms, 32 k-points, bands at 28 k-points): 20 s on 16 vCPUs (Intel Xeon).", "Our DFT code, r²SCAN+rVV10 single point with band energies (18 atoms, 32 k-points, bands at 9 k-points): 45 s on 4 vCPUs (Intel Xeon)."]}}